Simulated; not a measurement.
{"formula": "NbVO4", "space_group": "C2/m", "property": "lattice thermal conductivity", "of": {"temperature_K": 300}, "method": {"name": "the phonons' Boltzmann equation with three-phonon, four-phonon and isotope scattering but none by spins, and wave-like tunnelling between branches, on forces from r²SCAN+U", "program": "The DFT code, phono3py 4.13 and FourPhonon 1.3, with our own scripts for the force constants", "known_error": "In our test of r²SCAN near 300 K on 44 crystals that are bonded in three dimensions, it lay typically 13% above single crystals' measured values and 50% above polycrystals', and one in ten was off by a factor of 2. None of those was a metal or a magnet, or held hydrogen."}, "notes": ["Nb and V are ordered here on sites with like surroundings, over which a real sample may mix them at random. The conductivity is the ordered model's. Scattering by disorder is left out, so the disordered alloy's may be several times lower, above all where it mixes unlike masses.", "The conductivity is a mean over directions, for the perfect lattice as it is at 0 K, whether or not that survives to this temperature.", "The force constants were fitted to the forces in 58 randomly displaced supercells, with Born charges found by perturbation theory with PBEsol+U, on the crystal as relaxed in that, with a U of 2.4 eV on V.", "The strongest bonds set the cubic forces' share, which says little of a loosely held atom.", "The carriers' medians are weighted by the heat that each mode carries, and that of the free path needn't be the product of the other two. These medians follow whichever modes still carry the heat, so more scattering can raise them.", "Branches are counted from the lowest at each wavevector.", "The phonons' mesh has 910 wavevectors, and a listed mode's share of the heat is that of all its equivalent wavevectors together. The modes nearest Γ also stand for the longer waves that the mesh misses, so their shares, and those of the lowest frequencies, depend on the mesh.", "Tunnelling between branches is in the conductivity, and is left out of the shares of the heat and of the medians.", "The heat capacity and the diffusivity too are the vibrations' alone.", "Wavevectors q are in the reciprocal axes of the conventional cell.", "The remaining notes are on the crystal's structure and ground state.", "In our tests on oxides, the gap in r²SCAN with a U missed measured ones by 0.5 eV on average, and was about as often too wide as too narrow.", "r²SCAN+U can choose the wrong magnetic order, or give one to a crystal that really has none."], "values": {"conductivity_W_per_m_K": 13, "conductivity_by_axis_W_per_m_K": {"a": 11, "b": 18, "c": 10}, "isotopically_pure_conductivity_W_per_m_K": 13, "conductivity_in_100_nm_grains_W_per_m_K": 8.2, "conductivity_by_axis_within_one_100_nm_grain_W_per_m_K": {"a": 6.4, "b": 12, "c": 6.3}, "frequency_below_which_heat_is_carried_in_100_nm_grains_cm-1": {"50%": 113, "90%": 329}, "percent_of_heat_by_the_lowest_three_branches_in_100_nm_grains": 61, "lattice_thermal_diffusivity_mm2_per_s": 5.5, "isochoric_heat_capacity_MJ_per_m3_K": 2.42, "heat_carriers": {"median_free_path_nm": 50, "median_speed_km_per_s": 3.5, "median_lifetime_ps": 12, "percent_of_heat_capacity_that_carries_half_the_heat": 1.3}, "frequency_below_which_heat_is_carried_cm-1": {"50%": 81, "90%": 276}, "percent_of_heat_by_frequency_cm-1": {"0 to 50": 26, "50 to 100": 35, "100 to 150": 18, "150 to 200": 6, "200 to 250": 3, "250 to 300": 4, "300 to 350": 3, "over 350": 5}, "percent_of_heat_by_branch": {"1": 35, "2": 24, "3": 16, "4": 5, "5": 2, "6": 2, "7 to 36": 17}, "modes_that_carry_the_most_heat": [{"branch": 1, "at": "q = (1/5, 0, 0)", "equivalent_wavevectors": 2, "frequency_cm-1": 19, "speed_km_per_s": 3.3, "lifetime_ps": 500, "percent_of_heat": 3.6}, {"branch": 2, "at": "q = (0, 1/13, 0)", "equivalent_wavevectors": 2, "frequency_cm-1": 24, "speed_km_per_s": 3.8, "lifetime_ps": 220, "percent_of_heat": 2.8}, {"branch": 1, "at": "q = (0, 1/13, 0)", "equivalent_wavevectors": 2, "frequency_cm-1": 21, "speed_km_per_s": 3.2, "lifetime_ps": 190, "percent_of_heat": 1.7}, {"branch": 1, "at": "q = (1/5, 1/13, 0)", "equivalent_wavevectors": 4, "frequency_cm-1": 30, "speed_km_per_s": 4.2, "lifetime_ps": 63, "percent_of_heat": 1.6}, {"branch": 3, "at": "q = (1/5, 1/13, 0)", "equivalent_wavevectors": 4, "frequency_cm-1": 68, "speed_km_per_s": 7.7, "lifetime_ps": 17, "percent_of_heat": 1.5}, {"branch": 2, "at": "q = (1/5, 0, 0)", "equivalent_wavevectors": 2, "frequency_cm-1": 21, "speed_km_per_s": 4.9, "lifetime_ps": 90, "percent_of_heat": 1.4}, {"branch": 1, "at": "q = (0, 1/13, 1/7)", "equivalent_wavevectors": 4, "frequency_cm-1": 33, "speed_km_per_s": 3.4, "lifetime_ps": 78, "percent_of_heat": 1.4}, {"branch": 3, "at": "q = (1/5, 0, 0)", "equivalent_wavevectors": 2, "frequency_cm-1": 42, "speed_km_per_s": 7.5, "lifetime_ps": 36, "percent_of_heat": 1.4}], "heat_capacity_weighted_anharmonic_linewidth_percent_of_frequency": 1.4, "cubic_forces_at_classical_thermal_displacements_percent_of_harmonic": 15, "four_phonon_percent_of_heat_carrying_phonons_scattering": 5, "tunnelling_percent_of_conductivity": 3}, "structure": {"cell": {"a": 12.576, "b": 3.825, "c": 6.707, "beta": 107.75}, "sites": [["Nb", "4i", 0.1028, 0, 0.229], ["V", "4i", 0.1998, 0, 0.812], ["O", "4i", 0.0537, 0, 0.8631], ["O", "4i", 0.1398, 0, 0.5104], ["O", "4i", 0.2559, 0, 0.1423], ["O", "4i", 0.3646, 0, 0.7974]], "relaxed_in": "r²SCAN+U (U = 1 eV on V)", "starting_structure": "a calculated one from the Alexandria database"}, "ground_state": {"method": "r²SCAN+U", "program": "dft", "energy_above_hull_meV_per_atom": 0, "magnetic_order": "antiferromagnetic"}, "notes_on_the_results": {"notes": ["The forces are those of the antiferromagnetic state that was calculated, at 0 K. Its spins or orbitals then have less symmetry than the crystal, so the fit averages the force constants over their domains, and misses the harmonic forces by 1.6%. Heat that the spins carry is left out, and so is their scattering of phonons. That scattering would lower the lattice's part, above all where the spins are disordered. In our test at 300 K, MnF₂, MnO and MnTe, and NiO and Fe₂O₃ with a U, came out at 0.7 to 1.4 times their measured conductivities, but Cr₂O₃ at 3.4 times.", "The conductivity would be 5% higher without four-phonon scattering, and 1% lower in the relaxation-time approximation.", "Our own correction for the longest sound waves, which phono3py's mesh samples poorly, gives 11% of the conductivity.", "The grains' walls are taken to scatter every phonon. The conductivity in grains includes 0.43 W/(m K) of tunnelling, which was calculated again with the walls' scattering added to the modes' widths. The values by axis within one grain include tunnelling.", "Tunnelling isn't calculated again for the mean values without four-phonon scattering and with one isotope of each element, but is held at 0.42 W/(m K).", "By the fitted force constants, the lowest optical mode at Γ is 105 cm⁻¹, moving the atoms mostly along b, with 85% of its kinetic energy on Nb and 11% on O; and the lowest mode of the waves that double the cell, at q = (0, 0, 1/2), is 61 cm⁻¹, moving the atoms mostly along b, with 55% of its kinetic energy on Nb, 26% on O and 19% on V. A mode can be low because its atoms are heavy, so these shares needn't show which atom is held most loosely.", "A separate calculation of its harmonic spectrum, by frozen waves, found no imaginary mode at its own wavevectors."]}, "run_times": {"this_property": ["Drawing of randomly displaced supercells: 2 s on 4 vCPUs (AMD EPYC).", "r²SCAN+U single point, 62 runs (spin-polarised): from 45 s (96 atoms, 4 k-points) to 5.4 min (120 atoms, 12 k-points) on 16 vCPUs (AMD EPYC), summing to 1.9 h.", "PBEsol+U single point, 3 runs (24 atoms, spin-polarised): from 8 s (36 k-points) to 26 s (144 k-points) on 16 vCPUs (AMD EPYC), summing to 42 s.", "PBEsol+U single point, 2 runs (24 atoms, 18 k-points, spin-polarised, light settings): 12 to 13 s each on 4 vCPUs (AMD EPYC).", "PBEsol+U search for the lowest filling of the orbitals, 2 runs (24 atoms, 12 k-points, spin-polarised, light settings): 8 to 75 s each on 4 vCPUs (AMD EPYC).", "PBEsol+U relaxation (24 atoms, 36 k-points, spin-polarised, 6 steps): 14 s on 16 vCPUs (AMD EPYC).", "PBEsol+U single point with band energies, 3 runs (24 atoms, 144 k-points, spin-polarised): from 23 s (bands at 33 k-points) to 33 s (bands at 102 k-points) on 16 vCPUs (AMD EPYC), summing to 80 s.", "PBEsol+U DFPT permittivity and Born charges with their ground state (24 atoms, 80 k-points, further k-points of its own for the field's response, spin-polarised): 2.2 min on 16 vCPUs (AMD EPYC).", "phono3py and FourPhonon, phonon Boltzmann transport with three-phonon scattering and randomly sampled four-phonon processes, after a fit of force constants to given forces (12 atoms, 910 three-phonon q-points): 7.3 min on 16 vCPUs (AMD EPYC).", "Together these used 34 vCPU-hours."]}}